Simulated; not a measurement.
{"formula": "Mn2Al4Si5O18", "space_group": "Cccm", "property": "lattice thermal conductivity", "of": {"temperature_K": 300}, "method": {"name": "the phonons' Boltzmann equation with three-phonon, four-phonon and isotope scattering but none by spins, and wave-like tunnelling between branches, on forces from r²SCAN+U", "program": "The DFT code, phono3py 4.13 and FourPhonon 1.3, with our own scripts for the force constants", "known_error": "In our test of r²SCAN near 300 K on 44 crystals that are bonded in three dimensions, it lay typically 13% above single crystals' measured values and 50% above polycrystals', and one in ten was off by a factor of 2. None of those was a metal or a magnet, or held hydrogen."}, "notes": ["The conductivity is a mean over directions, for the perfect lattice as it is at 0 K, whether or not that survives to this temperature.", "The force constants were fitted to the forces in 36 randomly displaced supercells, with Born charges found by perturbation theory with PBEsol+U, on the crystal as relaxed in that, with a U of 3.9 eV on Mn.", "The forces are those of the antiferromagnetic state that was calculated, at 0 K. Heat that the spins carry is left out, and so is their scattering of phonons. That scattering would lower the lattice's part, above all where the spins are disordered. In our test at 300 K, MnF₂, MnO and MnTe, and NiO and Fe₂O₃ with a U, came out at 0.7 to 1.4 times their measured conductivities, but Cr₂O₃ at 3.4 times.", "The strongest bonds set the cubic forces' share, which says little of a loosely held atom.", "The carriers' medians are weighted by the heat that each mode carries, and that of the free path needn't be the product of the other two. These medians follow whichever modes still carry the heat, so more scattering can raise them.", "Branches are counted from the lowest at each wavevector.", "The phonons' mesh has 90 wavevectors, and a listed mode's share of the heat is that of all its equivalent wavevectors together. The modes nearest Γ also stand for the longer waves that the mesh misses, so their shares, and those of the lowest frequencies, depend on the mesh.", "Tunnelling between branches is in the conductivity, and is left out of the shares of the heat and of the medians.", "An element's sites are numbered in the order in which the structure lists them.", "The heat capacity and the diffusivity too are the vibrations' alone.", "Wavevectors q are in the reciprocal axes of the conventional cell. After ≡ comes the shortest equivalent one.", "The remaining notes are on the crystal's structure and ground state.", "In our tests on oxides of divalent Mn or Ni, the gap in r²SCAN with a U was mostly too narrow, by up to 1.8 eV.", "r²SCAN+U can choose the wrong magnetic order, or give one to a crystal that really has none."], "caution": "The crystal's structure or ground state is in some doubt; see the notes after the results.", "structure": {"cell": {"a": 9.895, "b": 17.45, "c": 9.308}, "sites": [["Mn", "8h", 0, 0.1628, 0.25], ["Al", "8k", 0.25, 0.25, 0.25], ["Al", "8l", 0.1941, 0.9523, 0], ["Si", "4a", 0, 0, 0.25], ["Si", "8l", 0.0815, 0.6884, 0], ["Si", "8l", 0.2314, 0.365, 0], ["O", "8l", 0.0744, 0.3385, 0], ["O", "8l", 0.1864, 0.6192, 0], ["O", "8l", 0.2482, 0.455, 0], ["O", "16m", 0.0862, 0.0594, 0.3491], ["O", "16m", 0.106, 0.2574, 0.3586], ["O", "16m", 0.1973, 0.1736, 0.1417]], "relaxed_in": "r²SCAN+U (U = 1.7 eV on Mn)", "starting_structure": "a measured one from the Crystallography Open Database"}, "values": {"conductivity_W_per_m_K": 5.1, "conductivity_by_axis_W_per_m_K": {"a": 4.2, "b": 4.7, "c": 6.3}, "isotopically_pure_conductivity_W_per_m_K": 5.1, "conductivity_in_100_nm_grains_W_per_m_K": 3.4, "conductivity_by_axis_within_one_100_nm_grain_W_per_m_K": {"a": 3.1, "b": 2.9, "c": 4.2}, "frequency_below_which_heat_is_carried_in_100_nm_grains_cm-1": {"50%": 78, "90%": 291}, "percent_of_heat_by_the_lowest_three_branches_in_100_nm_grains": 53, "lattice_thermal_diffusivity_mm2_per_s": 2.7, "isochoric_heat_capacity_MJ_per_m3_K": 1.91, "heat_carriers": {"median_free_path_nm": 57, "median_speed_km_per_s": 3.7, "median_lifetime_ps": 14, "percent_of_heat_capacity_that_carries_half_the_heat": 0.54}, "frequency_below_which_heat_is_carried_cm-1": {"50%": 58, "90%": 204}, "percent_of_heat_by_frequency_cm-1": {"0 to 50": 29, "50 to 100": 45, "100 to 150": 10, "150 to 200": 6, "200 to 250": 3, "250 to 300": 1, "300 to 350": 2, "over 350": 4}, "percent_of_heat_by_branch": {"1": 32, "2": 26, "3": 11, "4": 1, "5": 1, "6": 1, "7 to 174": 27}, "modes_that_carry_the_most_heat": [{"branch": 1, "at": "q = (0, 1/3, 1/5)", "equivalent_wavevectors": 4, "frequency_cm-1": 40, "speed_km_per_s": 4.0, "lifetime_ps": 44, "percent_of_heat": 4.8}, {"branch": 3, "at": "q = (0, 0, 1/5)", "equivalent_wavevectors": 2, "frequency_cm-1": 56, "speed_km_per_s": 7.5, "lifetime_ps": 19, "percent_of_heat": 4.3}, {"branch": 2, "at": "q = (0, 0, 1/5)", "equivalent_wavevectors": 2, "frequency_cm-1": 30, "speed_km_per_s": 4.2, "lifetime_ps": 61, "percent_of_heat": 4.2}, {"branch": 2, "at": "q = (0, 1/3, 0)", "equivalent_wavevectors": 2, "frequency_cm-1": 30, "speed_km_per_s": 4.6, "lifetime_ps": 60, "percent_of_heat": 4.2}, {"branch": 1, "at": "q = (0, 1/3, 0)", "equivalent_wavevectors": 2, "frequency_cm-1": 25, "speed_km_per_s": 3.8, "lifetime_ps": 80, "percent_of_heat": 3.8}, {"branch": 2, "at": "q = (0, 1/3, 1/5)", "equivalent_wavevectors": 4, "frequency_cm-1": 42, "speed_km_per_s": 4.3, "lifetime_ps": 29, "percent_of_heat": 3.8}, {"branch": 1, "at": "q = (0, 0, 1/5)", "equivalent_wavevectors": 2, "frequency_cm-1": 28, "speed_km_per_s": 4.0, "lifetime_ps": 59, "percent_of_heat": 3.7}, {"branch": 1, "at": "q = (1/3, 1/3, 1/5)", "equivalent_wavevectors": 8, "frequency_cm-1": 58, "speed_km_per_s": 3.5, "lifetime_ps": 17, "percent_of_heat": 3.4}], "heat_capacity_weighted_anharmonic_linewidth_percent_of_frequency": 1.6, "cubic_forces_at_classical_thermal_displacements_percent_of_harmonic": 13, "four_phonon_percent_of_heat_carrying_phonons_scattering": 10, "tunnelling_percent_of_conductivity": 15}, "ground_state": {"method": "r²SCAN+U", "program": "dft", "energy_above_hull_meV_per_atom": 11, "magnetic_order": "antiferromagnetic", "kind_of_order_is_decided_in_this_method": false}, "notes_on_the_results": {"notes": ["The conductivity would be 11% higher without four-phonon scattering, and unchanged in the relaxation-time approximation.", "Our own correction for the longest sound waves, which phono3py's mesh samples poorly, gives 15% of the conductivity.", "The grains' walls are taken to scatter every phonon. The conductivity in grains includes 0.76 W/(m K) of tunnelling, which was calculated again with the walls' scattering added to the modes' widths. The values by axis within one grain include tunnelling.", "Tunnelling isn't calculated again for the mean values without four-phonon scattering and with one isotope of each element, but is held at 0.76 W/(m K).", "By the fitted force constants, the lowest optical mode at Γ is 75 cm⁻¹, with 65% of its kinetic energy on O (20% on O1 and 13% on O3), 14% on Al (14% on Al1) and 14% on Si; and the lowest mode of the waves that double the cell, at the zone-boundary point q = (1, 0, 0) ≡ (0, 1, 0), is 59 cm⁻¹, moving the atoms mostly along c, with 45% of its kinetic energy on O (17% on O5 and 16% on O6), 22% on Si (12% on Si3 and 11% on Si2), 19% on Mn and 14% on Al (14% on Al1). A mode can be low because its atoms are heavy, so these shares needn't show which atom is held most loosely.", "A separate calculation of its harmonic spectrum, by frozen waves, found no imaginary mode at its own wavevectors.", "The remaining notes are on the crystal's structure and ground state.", "Its volume ends 5% larger than in the measured structure from which it began, which is beyond the usual error.", "The magnetic order is undecided, since the lowest states are too close to rank with confidence.", "The gap depends on the order: in r²SCAN+U and on the same k-points, another state, with a net moment of 5.0 μB per formula unit, has a gap that is 0.11 eV narrower."]}, "run_times": {"this_property": ["Drawing of randomly displaced supercells: 6 s on 4 vCPUs (Intel Xeon).", "r²SCAN+U single point, 40 runs (spin-polarised): from 33 s (174 atoms, 2 k-points) to 2.2 min (174 atoms, 4 k-points) on 16 vCPUs (AMD EPYC), summing to 47 min.", "PBEsol+U single point, 2 runs (58 atoms, spin-polarised): 25 s (16 k-points) and 58 s (60 k-points) on 16 vCPUs (AMD EPYC).", "PBEsol+U relaxation (58 atoms, 16 k-points, spin-polarised, 6 steps): 49 s on 16 vCPUs (AMD EPYC).", "PBEsol+U single point with band energies, 2 runs (58 atoms, 60 k-points, spin-polarised): 75 s (bands at 15 k-points) and 1.8 min (bands at 40 k-points) on 16 vCPUs (AMD EPYC).", "PBEsol+U DFPT permittivity and Born charges with their ground state (58 atoms, 16 k-points, spin-polarised): 16 min on 16 vCPUs (AMD EPYC).", "phono3py and FourPhonon, phonon Boltzmann transport with three-phonon scattering and randomly sampled four-phonon processes, after a fit of force constants to given forces (58 atoms, 90 three-phonon q-points): 16 min on 16 vCPUs (AMD EPYC).", "Together these used 22 vCPU-hours."]}}